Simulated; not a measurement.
{"formula": "ScAl3N4", "space_group": "Cm", "property": "point defect", "of": {"defect": "Zr on Sc's site"}, "method": {"name": "r²SCAN supercell at one k-point, searched from several starting structures in PBEsol, corrected for its size, and set against HSE06's band edges", "program": "VASP 6.6.1, with our DFT code for the band edges and the permittivity, and pydefect 0.10.1 for the correction", "known_error": "Twenty donors' levels were 0.15 eV from measured ones on average, but the seven deeper than 0.1 eV were 0.4 off and the worst 1.4; formation energies were 0.5 eV off for Schottky and Frenkel pairs, nearly all in halides, and a like calculation of neutral oxygen vacancies was 0.8 eV off."}, "notes": ["Charges from +1 to −3 were calculated, in a supercell of 72 atoms whose images lie 9.6 Å apart. There, at one mean-value k-point, away from Γ, VASP relaxed 18 defect structures with PBEsol, and then, with r²SCAN, the best at each charge that the defect held. A relaxation stops, often at its first step in the second functional, once it is predicted to gain under 4 meV more in the first or 8 meV in the second, and that gain is counted. One that runs out of steps may have up to 50 meV left. The size correction (after Kumagai and Oba) uses a static permittivity of 9.0 to 10.9 by axis.", "Where Zr has a partly filled d or f shell, its levels are less sure, since r²SCAN misplaces such a shell.", "The remaining notes are on the crystal's structure and ground state.", "The gap in r²SCAN is typically 20 to 30% too narrow, by our tests."], "caution": "Some of these results are doubtful; see the notes after them.", "structure": {"cell": {"a": 11.564, "b": 3.205, "c": 5.596, "beta": 118.94}, "sites": [["Sc", "2a", 0, 0, 0], ["Al", "2a", 0.2402, 0, 0.8994], ["Al", "2a", 0.4946, 0, 0.4882], ["Al", "2a", 0.7479, 0, 0.4151], ["N", "2a", 0.052, 0, 0.6956], ["N", "2a", 0.3007, 0, 0.2941], ["N", "2a", 0.5628, 0, 0.2479], ["N", "2a", 0.7946, 0, 0.7943]], "relaxed_in": "r²SCAN", "starting_structure": "an ordered model of a disordered alloy, made by putting other elements into a structure from the Materials Project or the Crystallography Open Database and relaxing it with the learned potential PET-OMat"}, "values": {"host_band_gap_eV": 5.03, "stable_charges": [1, 0], "further_charges_may_be_stable": true, "transition_levels": [{"charges": "+1/0", "above_valence_band_eV": 4.06, "below_conduction_band_eV": 0.97, "kind": "electron localised at the defect"}], "formation_energy_with_fermi_level_at_valence_band_top_eV": {"+1": -2.34, "0": 1.72, "-1": 7.15, "-2": 12.47}, "formation_energy_with_fermi_level_in_mid_gap_eV": 0.17, "growth_for_these_energies": {"favours_the_defect": "most", "chemical_potentials_from_elements_at_0_K_eV": {"Zr": -3.31, "Sc": -3.33}, "in_equilibrium_with": ["the phases into which the crystal would decompose, in its place", "solid AlN from the Materials Project", "solid Sc₅ZrN₆ from Alexandria"]}, "unpaired_electrons": {"+1": 0, "0": 1}, "capture_of_a_carrier": {"charge_before": 0, "captures": "hole", "zero_phonon_line_eV": 4.06, "relaxation_energy_eV": 0.81, "mean_phonon_energy_meV": 72, "huang_rhys_factor": 11.2, "classical_barrier_to_nonradiative_capture_eV": 3.28, "emission_peak_if_radiative_eV": 3.25, "emission_width_at_300_K_eV": 0.6}}, "ground_state": {"method": "r²SCAN", "program": "our DFT code", "energy_above_hull_meV_per_atom": 157, "magnetic_order": "none"}, "notes_on_the_results": {"notes": ["Aligned by the mean electrostatic potential, HSE06's valence-band top lies 0.70 eV below r²SCAN's, and its conduction-band bottom 0.05 eV above r²SCAN's, whose gap is 4.28 eV with the supercell's settings. Unless it is said below, a deep level stays put while those edges move, so its depth changes by that edge's shift.", "At the level (+1/0) the electron is localised on and around one Sc (one with 4 N neighbours). Its energy is taken from the orbital that it fills, in the distorted cell with that orbital empty, since r²SCAN would spread it out, and moves with the conduction-band bottom from r²SCAN to HSE06. It isn't known whether the defect can turn negative, since no starting structure put a second electron into the first one's distortion.", "At a charge of +1, it has 4 N at 2.01 to 2.08 Å, where Sc had 4 N at 2.01 to 2.08 Å. At a charge of 0 the defect has the localised electron. 33% of its orbital is on one Sc, with 32% on one Zr nearby. The Sc's 4 bonds to N, of 2.00 to 2.08 Å, lengthen by between 0.02 and 0.08 Å.", "These energies put the crystal 157 meV per atom above its competing phases of other formulas, so it is taken as level with them, which narrows the chemical potentials' range or fixes them.", "At a charge of 0 the defect can capture a hole from the valence-band top, which frees 4.06 eV. The atoms then move, by 1.6 amu^½ Å in mass-weighted distance, and give 0.81 eV to phonons, so the emission peaks at 3.25 eV. Of that relaxation, 0.22 eV is the correction for the cell's size, mostly for the ions' polarisation beyond it. The motion and its forces are only those within the cell. By the forces that set off that motion, the phonons' mean energy is 72 meV, and so the Huang–Rhys factor is 11. That makes the band 0.57 eV wide at half its height in the cold, and 0.60 eV at 300 K. The two states' parabolas cross 3.3 eV up, which is the classical barrier to capture without light. Any error in HSE06's gap passes into these energies. Stiff modes rule the phonons' mean energy, so the Huang–Rhys factor is a lower bound. The hole is taken from its band's edge, though by this method it first traps itself in this crystal, by perhaps 0.29 eV, which would lower the zero-phonon line by as much. In our tests in GaN, this method's emission peaks were 0.15 to 0.9 eV too low.", "By this method an electron also traps itself in the perfect crystal, by 0.18 eV, so no more than the rest of its depth binds it to the defect.", "With the Fermi level at the valence-band top, the formation energy is 18.76 eV at a charge of −3. By these runs that charge is never stable, and in a larger cell the defect may not keep it.", "N₂ is taken as no richer than at 1000 K and 1 bar, and all else is at 0 K. With the Fermi level less than 2.34 eV above the valence-band top its energy is below zero, so it would form until it had pushed the Fermi level back. No growth is in equilibrium with so unstable a crystal. Its own atoms' chemical potentials are on average 0.16 eV higher than those that are used, and one element's may be several times that, which would shift the formation energies, but not the levels.", "Only the nearest neighbours are listed, so longer bonds may be left out. HSE06 often makes so wide a gap too narrow, by a few tenths of an eV or, in the widest, by over 2 eV, so levels may lie further from one edge or both than is given, and one just inside the true gap may be missed. The edges' error also passes into the formation energies of charged states, and of those with a shallow or localised carrier."]}, "run_times": {"this_property": ["Our DFT code, r²SCAN single point (8 atoms, 96 k-points): 5 s on 4 vCPUs (AMD EPYC).", "Our DFT code, HSE06 single point with band energies (8 atoms, 72 k-points, bands at 6 k-points): 33 s on 16 vCPUs (AMD EPYC).", "Our DFT code, r²SCAN single point with band energies (8 atoms, 225 k-points, bands at 4 k-points): 9 s on 4 vCPUs (AMD EPYC).", "Our DFT code, r²SCAN DFPT Γ-point phonons, permittivity and Born charges with their ground state (8 atoms, 96 k-points, further k-points of its own for the field's response): 12 s on 16 vCPUs (AMD EPYC).", "pydefect, finite-size charge corrections, 24 runs: 2 to 3 s each on 4 vCPUs (Intel Xeon), summing to 54 s.", "Its runs, timed or not, include those on the perfect crystal, and any on an element, but not those behind its hull of competing phases."]}}